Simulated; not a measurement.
{"formula": "C5H4O4", "space_group": "Cmcm", "property": "refractive index and optical absorption", "method": {"name": "r²SCAN+rVV10 by independent particles, moved to HSE06's gap, without excitons, local fields, phonons or spin–orbit coupling", "program": "dft", "known_error": "In our tests on three crystals of molecules or rare-gas atoms the refractive index was 6 to 9% too high, partly because their relaxed cells are denser than the measured ones."}, "notes": ["Local fields, which are strong in a molecule or a molecular ion, would lower the index most along its bonds, and can halve the birefringence, though they hardly changed a carbonate's.", "The onsets rest on HSE06's gap, which is too narrow in such crystals, and leave out excitons, which lower a real edge and so take back much of that error, or reverse it. In our two tests, that gap lay 0.3 and 0.4 eV above the measured edge of absorption.", "Coordinates of k are in the reciprocal axes of the conventional cell.", "The remaining notes are on the crystal's structure and ground state.", "In a crystal of molecules, the gap in r²SCAN+rVV10 was typically 35 to 45% narrower than by G₀W₀ in our tests."], "values": {"refractive_index_at_long_wavelengths": 1.63, "electronic_permittivity": 2.66, "refractive_index_at_589_nm": 1.65, "refractive_index_at_589_nm_by_polarisation": {"along a": 1.78, "along b": 1.67, "along c": 1.48}, "birefringence_at_long_wavelengths": 0.286, "birefringence_at_589_nm": 0.302, "abbe_number": 51, "onset_of_direct_absorption_at_1_per_μm_eV": 6.23, "onset_above_band_gap_eV": 0.03, "onset_of_direct_absorption_at_10_per_μm_eV": 7.15, "direct_absorption_at_589_nm_per_μm": 0, "efficiency_of_an_ideal_solar_cell_0.5_μm_thick_by_direct_absorption_percent": 0.0}, "structure": {"cell": {"a": 9.674, "b": 8.931, "c": 5.89}, "sites": [["C", "4c", 0, 0.1846, 0.25], ["C", "8f", 0, 0.3357, 0.126], ["C", "8g", 0.1209, 0.0881, 0.25], ["H", "16h", 0.0955, 0.3582, 0.0364], ["O", "8g", 0.076, 0.9405, 0.25], ["O", "8g", 0.2428, 0.1114, 0.25]], "relaxed_in": "r²SCAN+rVV10", "starting_structure": "a measured one from the Crystallography Open Database"}, "ground_state": {"method": "r²SCAN+rVV10", "program": "dft", "energy_above_hull_meV_per_atom": 450, "magnetic_order": "none"}, "notes_on_the_results": {"notes": ["Every transition is moved up by 1.67 eV, which makes the least direct gap 6.20 eV, as in HSE06. That is also its band gap.", "The transition across r²SCAN+rVV10's least direct gap, at the zone-boundary point k = (1, 0, 0), is weak: its Kane energy 2|p|²/m is 0.28 eV, as a mean over polarisations (0.00 along a, 0.85 along b and 0.00 along c). The first transition at that point whose mean Kane energy is 1 eV or more lies 1.12 eV higher.", "Some polarisation reaches 1 per μm at 6.20 eV, and at 6.78 eV all of them do, a spread of 0.58 eV. By axis, it is first reached at 6.49 eV along a, 6.20 eV along b and 6.78 eV along c.", "Up to 13 eV, the mean ε₂, smoothed, has 6 peaks, of which the lowest in energy and the most prominent are 0.28 at 6.6 eV, 4.2 at 7.5 eV, 3.6 at 8.5 eV and 2.8 at 10.7 eV.", "The remaining notes are on the crystal's structure and ground state.", "Its volume ends 6% smaller than in the measured structure from which it began. The calculation leaves out thermal and zero-point expansion."]}, "run_times": {"this_property": ["HSE06 single point with band energies (26 atoms, 36 k-points, bands at 3 k-points): 52 s on 16 vCPUs (Intel Xeon).", "r²SCAN+rVV10 single point with independent-particle optics, 2 runs (26 atoms, 105 k-points): 10 s (1 k-point for the optics, 43 empty bands) and 81 s (63 empty bands) on 16 vCPUs.", "Together these used 38 vCPU-minutes."]}}